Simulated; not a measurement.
{"formula": "Co7NiSi16", "space_group": "Fm-3m", "property": "dilute substitutional solute", "of": {"solute": "Ga"}, "method": {"name": "r²SCAN supercell, relaxed in a fixed cell and corrected for its strain", "program": "dft", "known_error": "In pure non-magnetic metals, plain r²SCAN missed 22 measured heats of solution by 0.13 eV on average and up to 0.5, 32 changes of volume by 0.6 Å³ and up to 3.8, with transition metals' the worst, and 18 bindings with a vacancy by 0.07 eV and up to 0.2, and all three heats at saturation were 0.3 to 0.7 eV too high; no compound was checked."}, "notes": ["One atom of Ga took the place of one of Si or Ni or Co in a supercell of 96 atoms that repeats every 10.6 Å, and the atoms were relaxed in the fixed cell. Each of five unlike sites was calculated.", "No site between the atoms was calculated. Each relaxation kept its starting symmetry, so a lower form with less would have been missed. Zero-point motion and the entropy of vibrations are left out.", "An element's sites are numbered in the order in which the structure lists them."], "values": {"replaces": "Si", "site": ["Si", "32f", 0.3737, 0.3737, 0.3737], "heat_of_solution_from_its_element_eV": 0.4, "chemical_potential_of_the_replaced_atom_for_that_heat_from_its_element_eV": -0.25, "heat_of_solution_at_saturation_eV": 0.48, "change_of_volume_Å3_per_solute_atom": 3.3}, "structure": {"cell": {"a": 10.639}, "sites": [["Co", "4a", 0, 0, 0], ["Co", "24d", 0, 0.25, 0.25], ["Ni", "4b", 0.5, 0.5, 0.5], ["Si", "32f", 0.1248, 0.1248, 0.1248], ["Si", "32f", 0.3737, 0.3737, 0.3737]], "relaxed_in": "r²SCAN", "starting_structure": "an ordered model of a disordered alloy, made by putting other elements into a structure from the Materials Project or the Crystallography Open Database and relaxing it with the learned potential PET-OMat"}, "ground_state": {"method": "r²SCAN", "program": "dft", "energy_above_hull_meV_per_atom": 0, "magnetic_order": "none"}, "notes_on_the_results": {"notes": ["Its heat of solution on Si2 is 0.40 eV, counted from α-Ga (space group Cmce). That is for the growth of the host that favours the solute most, with a chemical potential, counted from the element at 0 K, of −0.25 eV for Si, in equilibrium with solid Co₃NiSi₈ from our own calculations and solid CoSi from the Materials Project. It would be 0.49 eV on Si1, 0.95 eV on Ni, 1.06 eV on Co1 and 1.14 eV on Co2, in the growth that favours each. So those differences aren't site preferences. In a growth in which the host is poorest in Si, the Ga prefers the site of Si2 to that of Ni by 1.10 eV. In a growth in which the host is poorest in Ni, the Ga prefers the site of Si2 to that of Ni by 0.29 eV. In a growth in which the host is poorest in Co, the Ga prefers the site of Si2 to that of Ni by 0.34 eV. At saturation the heat on Si2 is 0.48 eV, with chemical potentials, counted from the elements at 0 K, of −0.07 eV for Ga and −0.25 eV for Si, in equilibrium with solid CoSi₂ from the Materials Project, solid CoSi from the Materials Project and solid Ni₃Ga₇ from our own calculations. That heat depends on how stable solid Ni₃Ga₇ really is, for which only a predicted structure was used. The higher that is, the less dissolves.", "Relaxing moves the nearest atoms: 3 Co by 0.07 Å outwards on average; 1 Ni by 0.07 Å outwards; 6 Si by 0.01 Å outwards on average. By the cell's stress and the host's bulk modulus, each atom of Ga would swell the crystal by 3.3 Å³, or 26% of a mean atom's volume. No moment was put on the solute."]}, "run_times": {"this_property": ["Choice of a supercell: 3 s on 16 vCPUs (Intel Xeon).", "r²SCAN single point, 13 runs: from 8 s (24 atoms, 8×8×8 k-mesh) to 3.2 min (96 atoms, 128 k-points) on 16 vCPUs (AMD EPYC), summing to 17 min.", "r²SCAN relaxation in a fixed cell, 10 runs (96 atoms, 3×3×3 k-mesh): from 25 s to 70 s (both of those: 4 steps) on 16 vCPUs (AMD EPYC), summing to 8.3 min.", "Together these used 6.9 vCPU-hours.", "Its runs, timed or not, include those on the perfect crystal, but not any shared ones behind its elements' energies and its competing phases."]}}